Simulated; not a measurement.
{"material": "amorphous Sn₅₃Zn₃₉In₈ oxide", "family": "amorphous oxide semiconductors", "design": {"base": "Sn", "second": "Zn", "second_percent": 39, "third": "In", "third_percent": 8, "fourth": null, "fourth_percent": 0}, "nominal_atomic_percent": {"In": 3.11, "O": 61.09, "Sn": 20.62, "Zn": 15.18}, "method": "One cell of this glass, which learned potentials quenched from the melt and DFT then relaxed. One cell's values scatter about the glass's. Springs kept the hot anions from pairing. So fast a quench leaves more disorder than a real glass has, and the composition may really crystallise or unmix. VASP then calculated the cells in r²SCAN+rVV10 at one k-point, without spin. A cell counts as relaxed if no force is over 0.15 eV/Å. A learned potential proposes how the ions follow a strain or a field, and directions in which it slides are pinned. That can leave one cell's modulus a fifth too high. The moduli are Voigt's averages, an upper bound. Neighbours are counted within 1.32 times the cation's usual distance to its three nearest anions, and their means are over the cations. The mean bond length averages each kind of bond's median. The formation energy is from the elements' crystals and molecules, whose runs had their own cutoff and k-meshes, with no correction. The electrons' responses are plain r²SCAN's. ε∞ is from our DFT code, by perturbation theory on a 3×3×3 mesh, with the cells as VASP had relaxed them. The ions' part of κ is VASP's, with Born charges from a finite field at one k-point. The spectrum is VASP's, of independent electrons on a 3×3×3 mesh, with the empty bands raised by HSE06's shift. Tauc's line is fitted where α is 30,000 to 200,000 per cm, and no gap is given where it ends well below the cells' lowest transitions. The index is at 633 nm, from our DFT code's ε∞, with that spectrum's dispersion.", "check_against_measurements": {"summary": "Against measurements on dense films and bulk glasses of oxides and oxynitrides, this method's mean error, and its root-mean-square error in a change, were: density 1% low and 5% (45 cases); Young's modulus 18% low and 21% (29 cases); index 1% high and 3% (34 cases); dielectric constant κ 3% low and 37% (76 cases); Tauc gap 13% low and 23% (31 cases, and 1 with no value). Over amorphous materials of all sorts, they were 1% high and 2% for 50 bond lengths, and 1% high and 13% for 53 coordination numbers. No formation energy or thermal conductivity was compared. Those cases had ε∞ from VASP's finite field at one k-point, so the index and κ with our DFT code's ε∞ haven't been compared with measurements.", "properties": {"density": {"bar": "met", "least_change_taken_as_resolved": "12%"}, "Young's modulus": {"bar": "missed, with an error in a change of 21% (23% among films), against a bar of 11% and 64% for predicting no change", "least_change_taken_as_resolved": "26%"}, "refractive index": {"bar": "missed, with an error in a change of 4.1% among films, against a bar of 3.5% and 19% for predicting no change", "least_change_taken_as_resolved": "7%"}, "dielectric constant κ": {"bar": "missed, with an error in a change of 37% (45% among films), against a bar of 15% and 90% for predicting no change", "least_change_taken_as_resolved": "57%"}, "mean bond length": {"bar": "missed, with an error in a change of 2.7% among films, against a bar of 2% and 22% for predicting no change", "least_change_taken_as_resolved": "4%"}, "mean coordination number": {"bar": "missed, with an error in a change of 13% (15% among films), against a bar of 10% and 69% for predicting no change", "least_change_taken_as_resolved": "17%"}}}, "atoms_in_the_cell": {"In": 2, "O": 60, "Sn": 21, "Zn": 15}, "density_g_per_cm3": 6.459, "youngs_modulus_gpa": 100.887, "mean_coordination": 5.316, "mean_bond_length_angstrom": 2.05, "formation_energy_ev_per_atom": -1.685, "static_dielectric_constant": 15.542, "refractive_index": 2.182, "bulk_modulus_gpa": 105.185, "shear_modulus_gpa": 37.64, "electronic_dielectric_constant": 4.463, "hse06_gap_between_levels_at_gamma_ev": 2.114, "failures": [], "structure_from_the_learned_potential": {"cubic_cell_side_angstrom": 10.653, "positions_angstrom": {"In": [[7.546, 4.36, 4.154], [10.428, 9.508, 5.031]], "O": [[9.565, 0.301, 7.879], [4.557, 5.801, 7.604], [5.485, 4.21, 3.787], [9.134, 5.819, 3.963], [9.238, 2.95, 10.515], [0.778, 10.235, 3.344], [6.134, 7.146, 10.092], [3.738, 1.09, 3.354], [9.121, 6.677, 9.344], [6.103, 3.513, 1.153], [0.736, 4.208, 5.328], [1.775, 2.868, 0.259], [1.129, 2.399, 3.229], [8.159, 5.45, 0.81], [3.678, 6.424, 4.902], [3.155, 9.174, 4.296], [9.988, 3.932, 8.162], [6.706, 6.504, 4.295], [2.928, 7.18, 1.859], [9.98, 6.503, 6.542], [1.092, 7.618, 4.453], [4.189, 9.048, 6.761], [8.119, 7.939, 1.72], [0.366, 8.736, 9.267], [9.29, 0.926, 2.14], [4.721, 2.601, 8.132], [6.091, 0.233, 7.549], [2.791, 0.507, 8.898], [10.318, 0.966, 5.301], [0.582, 5.385, 2.246], [5.12, 9.733, 10.155], [3.269, 4.154, 2.602], [3.207, 7.681, 9.739], [2.194, 4.065, 8.189], [6.469, 1.323, 2.394], [3.536, 3.535, 5.693], [0.247, 8.278, 1.477], [5.469, 6.695, 1.921], [7.554, 8.929, 8.451], [5.741, 1.551, 5.052], [6.846, 1.413, 10.271], [8.521, 9.989, 10.603], [0.571, 0.582, 10.368], [4.043, 4.966, 10.554], [2.733, 9.737, 1.145], [7.883, 2.148, 7.845], [6.766, 4.552, 9.339], [6.56, 4.184, 6.234], [6.072, 9.29, 4.787], [8.621, 8.664, 4.627], [1.099, 9.322, 6.659], [8.613, 3.386, 2.671], [0.903, 1.827, 7.736], [8.795, 2.967, 5.235], [1.889, 6.697, 7.38], [1.348, 5.741, 10.162], [4.246, 1.739, 0.736], [5.41, 9.256, 2.084], [6.899, 7.046, 6.801], [2.946, 0.861, 5.966]], "Sn": [[4.535, 10.583, 4.894], [9.884, 2.141, 3.66], [7.754, 0.229, 8.86], [0.836, 10.446, 8.398], [7.924, 2.164, 1.225], [6.103, 5.401, 0.536], [4.839, 5.061, 5.746], [6.712, 8.199, 3.168], [2.873, 2.406, 7.285], [2.489, 0.914, 0.308], [7.965, 8.089, 10.279], [4.886, 2.593, 2.676], [2.627, 7.974, 5.932], [3.03, 5.802, 8.899], [2.039, 4.681, 1.075], [8.772, 4.698, 9.645], [9.68, 2.188, 6.877], [8.366, 6.907, 5.508], [4.367, 8.236, 0.638], [1.837, 8.649, 2.742], [6.204, 2.216, 6.808]], "Zn": [[1.319, 7.701, 10.591], [1.932, 0.916, 4.21], [4.063, 6.001, 3.044], [6.294, 8.892, 6.772], [5.694, 0.217, 0.959], [10.113, 10.099, 1.135], [5.302, 2.778, 9.987], [0.339, 2.655, 9.649], [0.715, 4.984, 7.058], [10.509, 7.473, 8.02], [9.499, 6.408, 1.991], [2.203, 3.665, 4.25], [0.427, 5.746, 4.222], [6.315, 6.142, 8.3], [4.366, 10.021, 8.439]]}}, "structure_relaxed_by_dft": {"cubic_cell_side_angstrom": 10.623, "positions_angstrom": {"In": [[7.528, 4.344, 4.113], [10.381, 9.477, 5.026]], "O": [[9.541, 0.297, 7.835], [4.536, 5.78, 7.588], [5.468, 4.203, 3.79], [9.102, 5.805, 3.943], [9.224, 2.938, 10.48], [0.758, 10.187, 3.324], [6.124, 7.124, 10.056], [3.717, 1.08, 3.335], [9.096, 6.663, 9.297], [6.101, 3.513, 1.179], [0.714, 4.136, 5.329], [1.769, 2.863, 0.261], [1.138, 2.389, 3.181], [8.156, 5.451, 0.813], [3.655, 6.407, 4.896], [3.144, 9.138, 4.281], [9.952, 3.933, 8.118], [6.664, 6.497, 4.267], [2.911, 7.14, 1.849], [9.941, 6.482, 6.511], [1.08, 7.579, 4.453], [4.169, 9.012, 6.76], [8.082, 7.948, 1.705], [0.351, 8.715, 9.253], [9.255, 0.908, 2.143], [4.717, 2.607, 8.109], [6.066, 0.249, 7.527], [2.793, 0.523, 8.891], [10.322, 0.972, 5.273], [0.588, 5.356, 2.257], [5.139, 9.681, 10.124], [3.277, 4.137, 2.598], [3.195, 7.649, 9.713], [2.185, 4.045, 8.181], [6.461, 1.314, 2.405], [3.53, 3.535, 5.695], [0.22, 8.212, 1.486], [5.448, 6.688, 1.908], [7.556, 8.909, 8.397], [5.716, 1.562, 5.03], [6.823, 1.421, 10.232], [8.492, 9.983, 10.566], [0.561, 0.572, 10.352], [4.041, 4.935, 10.526], [2.717, 9.691, 1.137], [7.88, 2.153, 7.815], [6.753, 4.523, 9.32], [6.567, 4.195, 6.23], [6.056, 9.289, 4.783], [8.58, 8.631, 4.593], [1.095, 9.293, 6.647], [8.611, 3.396, 2.63], [0.906, 1.822, 7.706], [8.736, 2.932, 5.2], [1.868, 6.676, 7.367], [1.325, 5.707, 10.135], [4.236, 1.738, 0.74], [5.372, 9.244, 2.102], [6.858, 7.017, 6.775], [2.941, 0.857, 5.954]], "Sn": [[4.511, 10.561, 4.876], [9.866, 2.145, 3.63], [7.738, 0.242, 8.824], [0.836, 10.421, 8.384], [7.905, 2.146, 1.215], [6.103, 5.39, 0.545], [4.84, 5.06, 5.733], [6.704, 8.208, 3.168], [2.874, 2.394, 7.278], [2.472, 0.916, 0.335], [7.944, 8.078, 10.231], [4.878, 2.582, 2.678], [2.618, 7.949, 5.925], [3.017, 5.775, 8.883], [2.044, 4.668, 1.083], [8.759, 4.688, 9.621], [9.67, 2.199, 6.836], [8.324, 6.876, 5.49], [4.354, 8.208, 0.642], [1.822, 8.6, 2.74], [6.198, 2.229, 6.784]], "Zn": [[1.303, 7.666, 10.559], [1.904, 0.901, 4.207], [4.056, 5.982, 3.043], [6.269, 8.874, 6.758], [5.678, 0.217, 0.954], [10.082, 10.053, 1.144], [5.275, 2.795, 9.966], [0.351, 2.66, 9.603], [0.719, 4.978, 7.038], [10.494, 7.463, 7.978], [9.502, 6.435, 1.98], [2.21, 3.639, 4.241], [0.417, 5.7, 4.225], [6.292, 6.12, 8.282], [4.362, 10.003, 8.426]]}}, "run_times": ["r²SCAN response to a field in our DFT code, 4 runs (98 to 100 atoms): 27 to 32 s each on one H100."]}